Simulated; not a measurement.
{"property": "how strain changes a hop's barrier", "host": "zinc-blende CdTe", "formula": "CdTe", "defect": "an interstitial Zn", "symbol": "Zn_i", "method": "Plane-wave PAW DFT, in a supercell of 256 sites with one k-point away from Γ, Gaussian smearing of 0.01 eV and no symmetry, at 0 K and without vibrations, dispersion or spin–orbit coupling. The starts are the lowest form and the highest saddle of the lowest path for long-range travel that a search with elastic bands had found in r²SCAN, without strain and with an older build. r²SCAN relaxed the atoms to 0.005 eV/Å without strain, and to 0.01 at each strain of the series. The saddle, to twice those forces, came from a minimum-mode search that tested its curvature and order once but not its ends, and was mostly followed by relaxations across that mode and our own Newton steps along it. HSE06 and PBEsol each moved the atoms again, without strain. Each method has its own lattice and elastic constants, and its cutoff's middle is 450 eV in r²SCAN, 390 eV in HSE06 and 390 eV in PBEsol. Each relaxed cell was searched for lower electronic states. A strained one starts from the unstrained structure and magnetic order, so another form may come lower under strain. Dipoles come from the stress less the perfect supercell's, averaged over the defect's own symmetry. Charged formation energies have Kumagai and Oba's correction, with r²SCAN's static permittivity and its slope in the strain. Their dipoles take the band edge's own slope, in place of the program's estimated offset. A barrier is a plain difference of energies.", "known_error": "This kind missed its check against measurements. The main methods missed five measured migration volumes, all small, by 93% of their mean size on average. Only one was in a host with a gap, germanium, where r²SCAN has the right sign but over twice the size. No saddle's anisotropy was checked. A migration volume can depend on the supercell's size, mostly in oxides and Ge. In r²SCAN a larger supercell changed 13 of 77 migration volumes by over 10% and 0.5 Å³, with a median of 19% among those. Ten of them were among the 32 in oxides, and two among the five in Ge.", "definitions": "Strain and stress are positive in tension. The conventional cell's a lies along x and its b in the plane of x and y, and tensors are listed as xx, yy, zz, yz, xz and xy. The elastic dipole is minus the formation energy's slope in the strain, with the atoms' chemical potentials fixed. The relaxation volume is that energy's slope in the pressure, where 1 Å³ is 6.24 meV/GPa. It's the crystal's change of volume at a fixed number of sites. An atom's listed neighbours are only its nearest, and may leave out bonds that are over about a tenth longer. A charged defect's values depend on where its electrons go, and have the Fermi level tied to the valence band's top unless they name the conduction band. Where a strain splits either edge, dipoles and slopes take its mean. The barrier is the saddle's energy over the lowest form's, which needn't lie beside it, and leaves out the defect's formation. The migration dipole is the saddle's less the mean over the lowest form's orientations, and a positive migration volume means that pressure raises the barrier. Under biaxial strain the crystal is a film on the named plane with a free face, and under uniaxial stress a bar along the named direction with free sides, both by linear elasticity. Slopes are for the printed orientation under each equivalent plane or direction. The series takes at each sign the one that lowers the energy most, as if the defect could turn, and does so for the form and the saddle separately, so it gives the easiest copy of this hop, which needn't be enough for long-range travel. The barrier's slopes hold only while a strain splits the lowest form's orientations by less than kT.", "notes": ["This charge needn't be the stable one at a given Fermi level.", "The test that the saddle is of first order didn't settle."], "host_crystal": {"space_group": "F-43m", "a_b_c_Å": {"r²SCAN": [6.557, 6.557, 6.557], "HSE06": [6.564, 6.564, 6.564], "PBEsol": [6.489, 6.489, 6.489]}, "volume_per_atom_Å3": {"r²SCAN": 35.25, "HSE06": 35.35, "PBEsol": 34.16}, "bulk_modulus_GPa": {"r²SCAN": 40, "HSE06": 40, "PBEsol": 41}, "elastic_constants_in_r²SCAN_GPa": {"C11": 52, "C12": 35, "C44": 20}, "band_gap_eV": {"r²SCAN": 1.17, "HSE06": 1.5, "PBEsol": 0.65}, "gap_under_pressure_meV_per_GPa": {"r²SCAN": 79.7, "HSE06": 86.0, "PBEsol": 70.5}}, "lowest_form": {"charge": 2, "net_spin_μB": 0, "structure_in_r²SCAN": {"point_group_within_0.04_Å": "-43m", "in_words": "One Zn lies between the sites, with 4 Te at 2.74 Å.", "nearest_atoms_Å": ["Zn 0.00 0.00 0.00", "Te -1.58 -1.58 1.58", "Te 1.58 1.58 1.58", "Te 1.58 -1.58 -1.58", "Te -1.58 1.58 -1.58"]}, "Bader_charges_and_volumes_in_r²SCAN": "Zn +0.64 e and 16.5 Å³; the perfect host's Cd +0.62 e and 24.9 Å³; the perfect host's Te -0.62 e and 45.6 Å³", "elastic_dipole_eV": {"r²SCAN": [7.2, 7.2, 7.2, 0.0, 0.0, 0.0], "HSE06": [7.5, 7.5, 7.5, 0.0, 0.0, 0.0], "PBEsol": [7.0, 7.0, 7.0, 0.0, 0.0, 0.0]}, "relaxation_volume_Å3": {"r²SCAN": 28.6, "HSE06": 30.5, "PBEsol": 27.3}, "relaxation_volume_with_the_Fermi_level_at_the_conduction_band_Å3": {"r²SCAN": 54.1, "HSE06": 58.0, "PBEsol": 49.9}}, "saddle": {"charge": 2, "net_spin_μB": 0, "structure_in_r²SCAN": {"point_group_within_0.04_Å": "m", "in_words": "One Zn has 2 Te at 2.48 to 2.49 Å and 1 Cd at 2.96 Å, and lies 1.12 Å from a site of Cd, which in the perfect crystal has 4 neighbours at a mean 2.84 Å. One Cd lies between the sites, with 2 Te at 2.65 Å and 1 Zn at 2.96 Å. The host's other largest moves are Te by 0.36 Å, Te by 0.36 Å, Cd by 0.33 Å and Cd by 0.33 Å.", "nearest_atoms_Å": ["Cd 1.48 0.04 0.04", "Zn -1.48 -0.04 -0.04", "Te -2.06 -1.75 -1.75", "Te -2.05 1.67 1.67", "Te 1.41 1.84 -1.91", "Te 1.41 -1.91 1.84", "Cd -0.60 3.41 -3.47", "Cd -0.60 -3.47 3.41"]}, "Bader_charges_and_volumes_in_r²SCAN": "Zn +0.51 e and 22.4 Å³; Cd +0.51 e and 26.6 Å³", "elastic_dipole_eV": {"r²SCAN": [10.2, 9.4, 9.4, -1.2, 0.0, 0.0], "HSE06": [11.0, 9.8, 9.8, -1.1, 0.0, 0.0], "PBEsol": [10.7, 9.4, 9.4, -0.9, 0.0, 0.0]}, "relaxation_volume_Å3": {"r²SCAN": 38.3, "HSE06": 41.4, "PBEsol": 37.9}, "relaxation_volume_with_the_Fermi_level_at_the_conduction_band_Å3": {"r²SCAN": 63.9, "HSE06": 68.9, "PBEsol": 60.5}}, "hop": {"largest_moves_between_its_ends": "Zn by (3.1, 0.0, 0.0) Å and Cd by (3.1, 0.0, 0.0) Å", "barrier_eV": {"r²SCAN": 0.76, "HSE06": 0.8, "PBEsol": 0.78}, "migration_dipole_eV": {"r²SCAN": [3.0, 2.2, 2.2, -1.2, 0.0, 0.0], "HSE06": [3.5, 2.3, 2.3, -1.1, 0.0, 0.0], "PBEsol": [3.6, 2.3, 2.3, -0.9, 0.0, 0.0]}, "migration_volume_Å3": {"r²SCAN": 9.7, "HSE06": 10.8, "PBEsol": 10.6}, "slopes_of_the_barrier": {"meV_per_%_of_biaxial_strain": {"(0 0 1), (0 1 0)": {"r²SCAN": -23, "HSE06": -28, "PBEsol": -28}, "(1 0 0)": {"r²SCAN": -3, "HSE06": 0, "PBEsol": 3}}, "meV_per_%_of_strain_under_uniaxial_stress": {"[1 1 0], [1 -1 0], [1 0 -1], [1 0 1]": {"r²SCAN": -11, "HSE06": -14, "PBEsol": -14}, "[0 1 1]": {"r²SCAN": 10, "HSE06": 11, "PBEsol": 10}, "[0 1 -1]": {"r²SCAN": -13, "HSE06": -11, "PBEsol": -7}}}, "classical_rates_with_an_assumed_prefactor_of_1e13_per_s": {"at_400_°C": {"log10_of_hops_per_s": {"r²SCAN": 7.3, "HSE06": 7.0, "PBEsol": 7.2}, "factor_at_1_GPa_of_pressure": {"r²SCAN": 0.35, "HSE06": 0.31, "PBEsol": 0.32}, "range_of_the_methods_in_decades": 0.3}}}, "agreement_of_the_methods": "Each of the defect's volumes and slopes has 3 methods. Of the 9 that aren't close to zero, they agree on every sign, and their range is a median 12% of the largest size.", "series_in_r²SCAN": {"hydrostatic_pressure": {"volume_change_%": [-1.5, 0.0, 1.5], "pressure_GPa": [0.63, 0.0, -0.58], "lowest_form": {"mean_distance_from_Zn_to_its_4_nearest_Te_Å": [2.735, 2.74, 2.744]}, "saddle": {"mean_distance_from_Zn_to_its_2_nearest_Te_Å": [2.476, 2.486, 2.495]}, "barrier_eV": [0.799, 0.76, 0.725]}, "biaxial_strain_on_(0 0 1)_unless_another_is_named": {"strain_%": [-2.0, -1.0, 0.0, 1.0, 2.0], "stress_GPa": [-0.84, -0.41, 0.0, 0.38, 0.74], "volume_change_per_unit_strain": 0.65, "lowest_form": {"mean_distance_from_Zn_to_its_4_nearest_Te_Å": [2.735, 2.737, 2.74, 2.742, 2.745]}, "saddle": {"plane": ["(1 0 0)", "(1 0 0)", null, "(0 0 1)", "(0 0 1)"], "mean_distance_from_Zn_to_its_2_nearest_Te_Å": [2.485, 2.482, 2.486, 2.494, 2.499]}, "barrier_eV": [0.769, 0.763, 0.76, 0.739, 0.716]}, "uniaxial_stress_along_[1 1 0]_unless_another_is_named": {"strain_%": [-1.0, 0.0, 1.0], "stress_GPa": [-0.4, 0.0, 0.39], "volume_change_per_unit_strain": 0.33, "lowest_form": {"mean_distance_from_Zn_to_its_4_nearest_Te_Å": [2.739, 2.74, 2.741]}, "saddle": {"direction": ["[0 1 1]", null, "[0 1 -1]"], "mean_distance_from_Zn_to_its_2_nearest_Te_Å": [2.483, 2.486, 2.484]}, "barrier_eV": [0.751, 0.76, 0.748]}}, "run_times": ["r²SCAN relaxation and search for lower states of the perfect supercell, in the DFT code (256 atoms): 874 s on 32 vCPUs (Intel Xeon).", "r²SCAN relaxation and search for lower states, in the DFT code (257 atoms): 841 s on 32 vCPUs (AMD EPYC 9755).", "r²SCAN relaxations and searches for lower states under strain of the perfect supercell, in the DFT code, 6 runs (256 atoms): 649 to 2,309 s each on 32 vCPUs (AMD EPYC, AMD EPYC 9755, Intel Xeon 6975P-C).", "r²SCAN relaxations and searches for lower states under strain, in the DFT code (257 atoms): 6,510 s on 32 vCPUs (AMD EPYC 9755).", "r²SCAN saddle search and search for lower states, in the DFT code (257 atoms): 3,833 s on 32 vCPUs (Intel Xeon 6975P-C).", "r²SCAN saddle searches and searches for lower states under strain, in the DFT code (257 atoms): 16,205 s on 32 vCPUs (AMD EPYC 9755).", "HSE06 relaxation and search for lower states of the perfect supercell, in the DFT code (256 atoms): 171 s on one H100.", "HSE06 relaxation and search for lower states, in the DFT code (257 atoms): 177 s on one H100.", "HSE06 saddle search and search for lower states, in the DFT code (257 atoms): 655 s on one H100.", "PBEsol relaxation and search for lower states of the perfect supercell, in the DFT code (256 atoms): 576 s on 32 vCPUs (AMD EPYC 9755).", "PBEsol relaxation and search for lower states, in the DFT code (257 atoms): 457 s on 32 vCPUs (Intel Xeon 6975P-C).", "PBEsol saddle search and search for lower states, in the DFT code (257 atoms): 2,980 s on 32 vCPUs (AMD EPYC 9755)."]}